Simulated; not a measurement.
{"formula": "LaPd9Zn3", "space_group": "C2/m", "property": "relaxed structure and formation energy", "method": {"name": "r²SCAN", "program": "dft", "known_error": "On alloys and other crystals with few anions or none in our tests, it missed measured formation enthalpies by 0.05 eV per atom and volumes by 1.5% on average. Its competing phases and elements may have used any of our builds. Put on one zero, their energies agreed within 0.13 meV per atom in nine of ten, but about one magnetic run in fifty ended in another state."}, "notes": ["A learned potential took the relaxation's first steps, and DFT finished it. No distortion of lower symmetry was looked for, except any that an order of spins or orbitals brings, so the crystal may be unstable against one.", "The hull is built from a list of measured and predicted phases of these elements, in the same method. Most of those were relaxed by a learned potential and then loosely by DFT, which in a few left the potential's cell as it was.", "In our tests the cohesive energies of 22 transition metals missed by 0.4 eV per atom on average, and a compound carries its elements' errors in proportion.", "The states at the Fermi level are averaged over about 0.1 eV.", "A label such as Pd1 counts that element's sites, in the structure's order.", "The formation energy is relative to double hcp La, fcc Pd (ferromagnetic in r²SCAN, unlike the real metal; the moments lower that metal by about 10 meV per Pd atom) and hcp Zn.", "Our list of phases has no other structure of this formula, so none was compared."], "values": {"formation_energy_eV_per_atom": -0.543, "energy_above_hull_meV_per_atom": 42, "cohesive_energy_eV_per_atom": 4.02, "band_gap_eV": 0.0, "states_at_fermi_level_per_eV_per_atom": 0.35, "unenhanced_sommerfeld_coefficient_mJ_per_K2_per_mol_of_atoms": 0.84, "density_g_per_cm3": 10.32, "volume_Å3_per_atom": 16.0, "magnetic_order": "none", "dimensions_of_bonding": 3, "is_polar": false, "nearest_neighbours_Å": {"Pd–Zn": 2.55, "La–Pd": 3.11}, "neighbours": {"La": "14 Pd at 3.11 to 3.32 Å and 6 Zn (2 at 3.44 and 4 at 3.46 Å)", "Pd1": "2 Zn at 2.60 Å, 8 Pd (4 at 2.68 and 4 at 2.75 Å) and 2 La at 3.32 Å [icosahedron]", "Pd2": "3 Zn (1 at 2.55, 1 at 2.57 and 1 at 2.59 Å), 7 Pd at 2.68 to 2.90 Å and 2 La at 3.26 and 3.30 Å [distorted icosahedron]", "Pd3": "3 Zn (1 at 2.64, 1 at 2.67 and 1 at 2.87 Å), 9 Pd at 2.75 to 3.20 Å and 1 La at 3.11 Å", "Zn1": "10 Pd (4 at 2.55, 2 at 2.60 and 4 at 2.87 Å) and 2 La at 3.44 Å [icosahedron]", "Zn2": "8 Pd at 2.57 to 2.67 Å, 2 Zn at 2.60 Å and 2 La at 3.46 Å [icosahedron]"}, "lowest_mixture_of_other_formulas": [{"formula": "Pd2Zn", "space_group": "Pnma", "share_of_atoms": 0.692, "formation_energy_eV_per_atom": -0.48, "structure_is_from": "the Materials Project"}, {"formula": "LaPd3", "space_group": "Pm-3m", "share_of_atoms": 0.308, "formation_energy_eV_per_atom": -0.82, "structure_is_from": "the Materials Project"}], "energy_above_that_mixture_meV_per_atom": 42}, "structure": {"cell": {"a": 5.198, "b": 12.827, "c": 6.643, "beta": 110.12}, "sites": [["La", "2a", 0, 0, 0], ["Pd", "2c", 0, 0, 0.5], ["Pd", "8j", 0.1012, 0.387, 0.2207], ["Pd", "8j", 0.155, 0.1773, 0.3396], ["Zn", "2d", 0, 0.5, 0.5], ["Zn", "4e", 0.25, 0.25, 0]], "relaxed_in": "r²SCAN", "before_relaxation": {"source": "a calculated one from the Alexandria database", "space_group": "C2/m", "cell": {"a": 5.228, "b": 12.955, "c": 6.727, "beta": 110.19}, "sites": [["La", "2a", 0, 0, 0], ["Pd", "2c", 0, 0, 0.5], ["Pd", "8j", 0.1025, 0.3875, 0.2194], ["Pd", "8j", 0.1576, 0.177, 0.3407], ["Zn", "2d", 0, 0.5, 0.5], ["Zn", "4e", 0.25, 0.25, 0]]}}, "notes_on_the_results": {"notes": ["No lower state came from starting with parallel spins."]}, "run_times": {"relaxation_and_ground_state": ["The learned potential PET-MAD, first guess at the structure, which DFT may not use (13 atoms): 8 s on 4 vCPUs (AMD EPYC).", "r²SCAN single point, 2 runs (13 atoms): 19 s (192 k-points, light settings) and 20 s (48 k-points, spin-polarised) on 4 vCPUs (AMD EPYC).", "r²SCAN single point, 3 runs (13 atoms): from 13 s (192 k-points, spin-polarised, light settings) to 21 s (450 k-points) on 16 vCPUs, summing to 47 s.", "r²SCAN relaxation, 2 runs (13 atoms): 16 s (240 k-points, 5 steps) and 18 s (450 k-points, 4 steps) on 16 vCPUs (AMD EPYC).", "r²SCAN single point with band energies (13 atoms, 240 k-points, bands at 338 k-points): 24 s on 16 vCPUs (AMD EPYC).", "Together these used 31 vCPU-minutes."]}}